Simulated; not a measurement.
{"formula": "YZr2Al", "space_group": "Cmcm", "property": "plasma frequency and Fermi velocity", "method": {"name": "r²SCAN", "program": "The DFT code and BoltzTraP2 26.3.1", "known_error": "In our tests on 28 metals, its plasma frequencies missed the measured ones by 13% in the median and were mostly too high, most of all in the magnets Fe and FeSn, at 1.7 and 2.6 times the measured."}, "notes": ["BoltzTraP2 interpolated the bands from 472 irreducible k-points. The sums over the Fermi surface are at 300 K, without spin–orbit coupling. The plasma frequency is Drude's, unscreened. All electrons are taken to have one mean free path λ, which isn't calculated. Correlations that make electrons heavier are left out."], "structure": {"cell": {"a": 4.384, "b": 21.049, "c": 4.264}, "sites": [["Y", "4c", 0, 0.1924, 0.25], ["Zr", "4c", 0, 0.5548, 0.25], ["Zr", "4c", 0, 0.9427, 0.25], ["Al", "4c", 0, 0.344, 0.25]], "relaxed_in": "r²SCAN", "starting_structure": "a calculated one from the Alexandria database"}, "values": {"plasma_frequency_eV": 2.84, "rms_fermi_velocity_1e5_m_per_s": 2.69, "resistivity_times_mean_free_path_1e-16_ohm_m2": 17.7, "lowest_plasma_frequency_eV": 2.28, "highest_plasma_frequency_eV": 3.15, "resistivity_times_mean_free_path_along_best_axis_1e-16_ohm_m2": 14.8, "resistivity_times_mean_free_path_along_worst_axis_1e-16_ohm_m2": 24.7}, "ground_state": {"method": "r²SCAN", "program": "dft", "energy_above_hull_meV_per_atom": 99, "magnetic_order": "none"}, "notes_on_the_results": {"notes": ["The plasma frequency is 3.15 eV along c, 3.01 along a and 2.28 along b, with a root mean square of 2.84. On their own k-mesh, these sums have 1.04 states per eV and atom at the Fermi level.", "The resistivity times λ is 14.8 × 10⁻¹⁶ Ω m² along c, 16.3 along a and 24.7 along b, with a harmonic mean of 17.7."]}, "run_times": {"this_property": ["r²SCAN single point with band energies (8 atoms, 270 k-points, bands at 85 k-points): 14 s on 4 vCPUs (AMD EPYC).", "r²SCAN single point with band energies, 4 runs (8 atoms, 270 k-points): from 10 s to 14 s (both of those: bands at 320 k-points) on 16 vCPUs, summing to 49 s.", "BoltzTraP2, band interpolation and Boltzmann transport, 3 runs (8 atoms, 9 bands): from 3 s (85 irreducible k-points) to 4 s (472 irreducible k-points) on 4 vCPUs (Intel Xeon), summing to 10 s.", "Together these used 15 vCPU-minutes."]}}